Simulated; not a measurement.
{"formula": "CuAlSe2", "space_group": "I-42d", "property": "an insulator's band gap by Slater's half-occupation idea, a semilocal stand-in for GW", "method": {"name": "the DFT-1/2 method, starting from the crystal as relaxed in r²SCAN", "program": "VASP 6.6.1; Quantum ESPRESSO 7.5 for the free atoms' tabulated potentials", "run_in": "PBEsol-1/2", "in_general": "Ferreira, Marques and Teles's method (2008) adds to PBEsol the change in an atom's potential on losing half an electron, cut off to give the widest gap. It is self-consistent, without spin–orbit coupling. Against Tran and Blaha's measured gaps (2017), ours average 0.3 eV too wide for 32 semiconductors (at worst 1.0), and too narrow for five wide-gap oxides (0.5), seven wide-gap halides (1.0), and copper(I) oxide and halides (0.9). Quantum ESPRESSO's atomic code gives that change in the potential, and VASP the levels. Our own scripts trim the change, add it to the PAW data, choose the shells and radii, and find the band edges.", "caveats": ["The compounds of copper(I) that we compared with measurement have much Cu d at the top too. On average the gaps of three halides and an oxide came out 0.9 eV too narrow, and those of six chalcopyrites with S, Se or Te 0.3 eV.", "Its base functional and its rule for d shells were kept here partly because the alternatives overshot measured gaps further, and this crystal may have been among those compared."]}, "notes": ["In plain PBEsol, the valence top's projection on the atoms' orbitals is 61% Cu d and 37% Se p. Half an electron was taken from each of Cu 3d and Se 4p."], "values": {"band_gap_in_PBEsol-1/2_in_eV": 2.27, "excess_of_the_least_direct_gap_over_the_band_gap_in_PBEsol-1/2_in_eV": 0}, "structure": {"cell": {"a": 5.595, "c": 11.049}, "sites": [["Cu", "4a", 0, 0, 0], ["Al", "4b", 0, 0, 0.5], ["Se", "8d", 0.2526, 0.25, 0.125]], "relaxed_in": "r²SCAN", "starting_structure": "a measured one from the Crystallography Open Database"}, "notes_on_the_results": {"notes": ["Band gap in PBEsol-1/2, by VASP, on the structure that r²SCAN gave: 2.27 eV, direct, at Γ.", "The radii were scanned on a coarser k-mesh, where plain PBEsol gives a gap of 0.91 eV. With Cu 3d's potential cut off at 1.04, 1.22 and 1.43 Å, the gap is 2.21, 2.26 and 2.22 eV, against 1.29 without it, so 1.23 Å was taken, at the peak of a curve through those. With Se 4p's potential cut off at 1.67, 1.95 and 2.29 Å, the gap is 2.12, 2.26 and 2.12 eV, against 1.46 without it, so 1.95 Å was taken.", "With the correction, the projection is 61% Cu d and 37% Se p at the valence top, and 49% Se s, 29% Al s and 16% Cu s at the conduction bottom. Only 52% of the bottom projects on the atoms' orbitals, so much of it lies outside their spheres, which those shares don't show. The compounds of copper(I) that we compared with measurement have much Cu d at the top too. On average the gaps of three halides and an oxide came out 0.9 eV too narrow, and those of six chalcopyrites with S, Se or Te 0.3 eV.", "Band gap in r²SCAN itself, by our DFT code in the ground state: 1.50 eV, direct, at Γ."]}, "run_times": {"this_calculation": ["VASP, PBEsol-1/2 ground state and band-edge search, with the coarser runs that choose the correction (8 atoms, 75 k-points): 86 s on 16 vCPUs (Intel Xeon)."]}}